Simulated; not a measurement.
{"formula": "LaGaO3", "space_group": "Pnma", "property": "the elastic constants, and the bulk, shear and Young's moduli", "method": {"name": "small strains, starting from the crystal as relaxed in vdW-DF2", "program": "VASP 6.6.1", "run_in": "vdW-DF2", "as_run": ["VASP strained the relaxed crystal, in vdW-DF2."], "in_general": "The cell is strained slightly along each independent direction, its atoms are relaxed, and the elastic constants are read from the stresses, in the ground state's own method and magnetic order. The moduli are Hill's means for a dense polycrystal at 0 K. They say how a perfect crystal gives at first, and nothing of when it yields or breaks. Our DFT code, VASP or ABINIT gives the forces and stresses, and our own scripts fit the constants to them. Outside our DFT code they also relax the atoms, and they correct VASP's stress for its cutoff."}, "notes": ["VASP strained the relaxed crystal, in vdW-DF2."], "values": {"bulk_modulus_in_GPa": 134, "shear_modulus_in_GPa": 67, "Young's_modulus_in_GPa": 172}, "structure": {"cell": {"a": 5.713, "b": 8.038, "c": 5.668}, "sites": [["La", "4c", 0.0365, 0.25, 0.4926], ["Ga", "4a", 0, 0, 0], ["O", "4c", -0.0176, 0.25, 0.9218], ["O", "8d", 0.212, 0.5417, 0.7127]], "relaxed_in": "vdW-DF2", "starting_structure": "a measured one from the Crystallography Open Database"}, "notes_on_the_results": {"notes": ["Elastic constants in GPa (atoms relaxed under strains of about 1%, x along a and y in the plane of a and b): C₁₁ = 187, C₁₂ = 91.3, C₁₃ = 84.6, C₂₂ = 211, C₂₃ = 112, C₃₃ = 247, C₄₄ = 79.6, C₅₅ = 54.0, C₆₆ = 90.2.", "A polycrystal, by Hill's mean: bulk modulus 134 GPa, shear modulus 66.9 GPa, Young's modulus 172 GPa, Poisson's ratio 0.29."]}, "run_times": {"this_calculation": ["The learned potential PET-OMat, finite-difference Hessian to precondition DFT's relaxation, 7 runs (20 atoms): 9 to 11 s each on 4 vCPUs (AMD EPYC), summing to 71 s.", "VASP, vdW-DF2 relaxation in a fixed cell for the elastic constants, 7 runs (20 atoms, 72 k-points): from 5.5 min to 10 min (both of those: 3 steps) on 32 vCPUs, summing to 52 min.", "Together these used 28 vCPU-hours."]}}